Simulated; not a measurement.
{"formula": "Cu2HfTe2S", "space_group": "C2/m", "property": "point defect", "of": {"defect": "Al on Hf's site"}, "method": {"name": "HSE06 supercell at one k-point, with the atoms held where r²SCAN left them after a search in PBEsol, and corrected for its size", "program": "VASP 6.6.1, with our DFT code for the band gap and the permittivities, and pydefect 0.10.1 for the correction", "known_error": "Only two deep acceptors' levels were checked, which were 0.06 and 0.13 eV deeper than measured; those tests had no host whose gap r²SCAN closes."}, "notes": ["Charges from +1 to −1 were calculated, in a supercell of 48 atoms whose images lie 10.8 Å apart. There, at one mean-value k-point, away from Γ, VASP relaxed eight defect structures with PBEsol, and then, with r²SCAN, the best at each charge that the defect held. A relaxation stops, often at its first step in the second functional, once it is predicted to gain under 4 meV more in the first or 8 meV in the second, and that gain is counted. One that runs out of steps may have up to 50 meV left. The size correction (after Kumagai and Oba) uses a static permittivity of 10 to 26 by axis, from our DFT code's perturbation theory with r²SCAN. That functional gives this crystal a direct gap of only 0.38 eV, so the permittivity is a rough one, from a coarse k-mesh that avoids the points of high symmetry.", "A shallow level's depth isn't the hybrid's own, since the model takes its mass and permittivity from the study in r²SCAN.", "The remaining notes are on the crystal's structure and ground state.", "r²SCAN puts Cu's and Ag's filled d levels too high, so such a compound's gap is typically 0.6 to 1.1 eV too narrow, and can close."], "caution": "Some of these results are doubtful; see the notes after them.", "values": {"host_band_gap_eV": 0.4, "stable_charges": [0, -1], "transition_levels": [{"charges": "0/-1", "above_valence_band_eV": 0.02, "below_conduction_band_eV": 0.38, "kind": "shallow acceptor"}]}, "structure": {"cell": {"a": 20.422, "b": 3.977, "c": 7.238, "beta": 103.85}, "sites": [["Cu", "4i", 0.0536, 0, 0.1445], ["Cu", "4i", 0.2872, 0, 0.5806], ["Hf", "4i", 0.3565, 0, 0.9692], ["Te", "4i", 0.0689, 0, 0.7899], ["Te", "4i", 0.2511, 0, 0.2164], ["S", "4i", 0.403, 0, 0.6972]], "relaxed_in": "r²SCAN", "starting_structure": "a calculated one from the Open Quantum Materials Database"}, "ground_state": {"method": "r²SCAN", "program": "our DFT code", "energy_above_hull_meV_per_atom": 53, "magnetic_order": "none"}, "notes_on_the_results": {"notes": ["VASP then ran HSE06 on two of the defect's structures and on the perfect cell, with the atoms held. Those are the states that were stable in r²SCAN or might become so, and the hybrid hasn't tested any other charge. The valence-band top is the perfect cell's highest level, moved by r²SCAN's step from its k-point to the true top, and the gap of 0.4 eV is HSE06's by our DFT code. Spin–orbit coupling is left out, and may narrow that gap by up to a few tenths of an eV.", "As the Fermi level rises through the gap, the defect's charge goes from 0 to −1. (0/−1) is shallow: no deeper state of its hole was found, and a hydrogen-like model with a calculated band mass of 0.27 free-electron masses binds it by roughly 0.018 eV. No positive state was found to be stable in the gap.", "Counting from the valence-band top, the study from r²SCAN's energies, in the same gap, has (0/−1) shallow, about 0.018 eV from the valence-band top by a hydrogen-like model.", "At a charge of −1, it has 1 S at 2.25 Å, 4 Te at 2.68 to 3.18 Å and 1 Cu at 2.75 Å, where Hf had 1 S at 2.38 Å, 1 Cu at 2.83 Å and 5 Te at 2.84 to 3.11 Å (of which 1 Te is now 3.24 Å away).", "With so narrow a gap in r²SCAN the bands are far from parabolic, so the band mass is rough, and so is a shallow level's depth. Only the nearest neighbours are listed, so longer bonds may be left out."]}, "run_times": {"this_property": ["Our DFT code, r²SCAN single point, 2 runs (12 atoms): 11 s (36 k-points) and 32 s (150 k-points) on 4 vCPUs (Intel Xeon).", "Our DFT code, r²SCAN single point with band energies, 2 runs (12 atoms, 96 k-points): 9 s (bands at 31 k-points) and 17 s (bands at 138 k-points) on 16 vCPUs (Intel Xeon).", "Our DFT code, r²SCAN single point with band energies, 4 runs (12 atoms): from 24 s (96 k-points, bands at 13 k-points) to 30 s (96 k-points, bands at 26 k-points) on 4 vCPUs (Intel Xeon), summing to 1.8 min.", "Our DFT code, HSE06 single point with band energies, 3 runs (12 atoms, 80 k-points): from 5.5 min (bands at 2 k-points) to 8.9 min (bands at 10 k-points) on 16 vCPUs (Intel Xeon), summing to 21 min.", "Our DFT code, HSE06 single point (12 atoms, 80 k-points): 3.6 min on 16 vCPUs (Intel Xeon).", "Our DFT code, r²SCAN DFPT permittivity and Born charges with their ground state (12 atoms, 36 k-points): 6.4 min on 16 vCPUs (Intel Xeon).", "Our DFT code, r²SCAN DFPT Γ-point phonons with their ground state (12 atoms, 36 k-points): 25 min on 16 vCPUs (Intel Xeon).", "pydefect, finite-size charge corrections, 9 runs: 1 to 3 s each on 4 vCPUs (AMD EPYC), summing to 24 s.", "Its runs, timed or not, include those on the perfect crystal, and the semilocal search for the defect's structures."]}}